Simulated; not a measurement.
{"formula": "CaTiF6", "space_group": "R-3", "property": "spin–orbit splittings at the band edges", "method": {"name": "r²SCAN with spin–orbit coupling", "program": "dft", "known_error": "In our tests on 11 semiconductors with no atom heavier than tellurium, r²SCAN's split-off energies were typically 5% under the measured ones (in Carrier and Wei, arXiv:cond-mat/0403409), while its gaps are usually too narrow, and its spin splittings have had only one test against measurement (Sakano et al., arXiv:1205.3005)."}, "notes": ["The bands, and so the gap, were made self-consistent with spin–orbit coupling, with no atom moved.", "The crystal has an inversion, which with time reversal keeps every level twofold, so no band's spins are split.", "Coordinates of k are in the reciprocal axes of the conventional cell.", "The remaining notes are on the crystal's structure and ground state.", "The gap of a halide in r²SCAN is typically 25 to 35% too narrow, by our tests."], "caution": "The crystal's structure or ground state is in some doubt; see the notes after the results.", "structure": {"cell": {"a": 5.607, "c": 14.316}, "sites": [["Ca", "3a", 0, 0, 0], ["Ti", "3b", 0, 0, 0.5], ["F", "18f", 0.102, 0.3665, 0.0912]], "relaxed_in": "r²SCAN", "starting_structure": "a calculated one from the Open Quantum Materials Database"}, "values": {"r²SCAN_gap_without_the_coupling_eV": 5.5, "r²SCAN_gap_with_the_coupling_eV": 5.49, "valence_top_at": "Γ", "conduction_bottom_at": "Γ", "valence_spin_splitting_meV": 0, "valence_spin_splitting_coefficient_α_eV_Å": 0, "conduction_spin_splitting_meV": 0, "conduction_spin_splitting_coefficient_α_eV_Å": 0}, "ground_state": {"method": "r²SCAN", "program": "dft", "energy_above_hull_meV_per_atom": 0, "magnetic_order": "none"}, "notes_on_the_results": {"notes": ["Without the coupling, the conduction edge at the zone-boundary point k = (0, 0.5, 1) has three levels within 168 meV. With it, the second pair of levels there lies 139 meV higher than the first, and the third 177 meV higher. The closest fit to one threefold level has a split-off energy of 38 meV. That doesn't count as a value, since unrelated levels can fit so small an energy by chance.", "Without the coupling, the valence edge isn't a threefold level that lies clear of the other bands, so it gets no split-off energy.", "The remaining notes are on the crystal's structure and ground state.", "The crystal's relaxation moved far from the starting structure."]}, "run_times": {"this_property": ["r²SCAN+SOC single point with band energies (8 atoms, 4×4×4 k-mesh, with a search for the band edges over many further k-points): 6 s on 16 vCPUs (AMD EPYC)."]}}